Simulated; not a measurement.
{"formula": "Pd2Pt2Cu", "space_group": "R-3m", "property": "Bader charges", "method": {"name": "r²SCAN, with Bader's analysis of the density", "program": "our DFT code", "known_error": "In our tests on over 100 crystals, our DFT code's and VASP's mean charges of an element differed by 0.01 e in the median, and by about 0.3 e at most, in perchlorates, where our DFT code's match a calculation with all the electrons."}, "notes": ["A Bader charge is not an oxidation state: in a salt it's usually smaller, and in an alloy it also counts how the atoms share the space.", "Our own script averages the atoms' charges, and gives any maximum of the density on a bond between two like atoms of a non-metal or metalloid to those atoms.", "Electrons between the atoms, as in an electride, count as an atom's unless the density has a maximum there.", "The values leave out spin–orbit coupling."], "structure": {"cell": {"a": 4.376, "c": 13.243}, "sites": [["Pd", "6c", 0, 0, 0.3962], ["Pt", "6c", 0, 0, 0.1917], ["Cu", "3a", 0, 0, 0]], "relaxed_in": "r²SCAN", "starting_structure": "a calculated one from the Alexandria database"}, "values": {"mean_charges_e": {"Pd": 0.0, "Pt": -0.19, "Cu": 0.37}, "mean_basin_volumes_Å3": {"Pd": 14.8, "Pt": 16.4, "Cu": 10.8}}, "ground_state": {"method": "r²SCAN", "program": "our DFT code", "energy_above_hull_meV_per_atom": 96, "magnetic_order": "none"}, "run_times": {"this_property": ["Our DFT code, r²SCAN single point with Bader charges (5 atoms, 11×11×11 k-mesh): 26 s on 4 vCPUs (Intel Xeon)."]}}